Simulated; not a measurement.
{"formula": "Ti3Rh2Ga3", "space_group": "P-62m", "property": "Bader charges", "method": {"name": "r²SCAN, with Bader's analysis of the density", "program": "our DFT code", "known_error": "In our tests on over 100 crystals, our DFT code's and VASP's mean charges of an element differed by 0.01 e in the median, and by about 0.3 e at most, in perchlorates, where our DFT code's match a calculation with all the electrons."}, "notes": ["A Bader charge is not an oxidation state: in a salt it's usually smaller, and in an alloy it also counts how the atoms share the space.", "Our own script averages the atoms' charges, and gives any maximum of the density on a bond between two like atoms of a non-metal or metalloid to those atoms.", "Electrons between the atoms, as in an electride, count as an atom's unless the density has a maximum there."], "values": {"mean_charges_e": {"Ti": 1.41, "Rh": -1.51, "Ga": -0.4}, "mean_basin_volumes_Å3": {"Ti": 10.1, "Rh": 19.9, "Ga": 18.1}}, "structure": {"cell": {"a": 6.923, "c": 2.993}, "sites": [["Ti", "3f", 0.4063, 0, 0], ["Rh", "2d", "1/3", "2/3", 0.5], ["Ga", "3g", 0.7673, 0, 0.5]], "relaxed_in": "r²SCAN", "starting_structure": "a calculated one from the Alexandria database"}, "ground_state": {"method": "r²SCAN", "program": "our DFT code", "energy_above_hull_meV_per_atom": 73, "magnetic_order": "none"}, "run_times": {"this_property": ["Our DFT code, r²SCAN single point with Bader charges (8 atoms, 833 k-points): 28 s on 4 vCPUs (AMD EPYC)."]}}